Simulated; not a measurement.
{"series": "Interstitials in monolayer SnSe₂", "what_changes": "what is put in", "about": "These values are gathered from the members' own records, and the series may have further members that aren't given here. A pair of members is compared in the methods that have both. The methods disagree on it if two put it in opposite orders, each by more than any stated margin, and it's otherwise too close to tell if one is within that margin. Signs are counted likewise. A percentage is null where the mean size is within the margin. Agreement between methods doesn't show that they're right.", "quantities": [{"quantity": "the neutral defect's formation energy, with every element from its own phase, in eV", "methods_and_checks": ["Plane-wave DFT, of single defects or pairs in free-standing monolayers, in cells of 72 to 252 sites at Γ, with no spin–orbit coupling. Each charge's lowest shape and spin was searched for, and charged cells are corrected to a lone defect. HSE06, r²SCAN+rVV10 and rev-vdW-DF2 are relaxed on their own lattices. The screened hybrid, whose exact exchange follows the sheet's screening, is a single point on HSE06's structure. X_Y is X on a site of Y, v a vacancy, ad an adatom and i an interstitial. The levels missed their lab check, by about 15% of the gap against 12 that were measured on substrates, and ordered those no better than chance. HSE06's type of doping was right in 24 of 26 cases. No formation energy was checked against a measurement."], "members": [{"member": "B_i", "note": "A carrier spreads over the cell, so this value depends on the cell's size. In r²SCAN+rVV10 it moves by +0.20 eV from Γ to the zone's boundary.", "HSE06": 0.74, "r²SCAN+rVV10": 0.7, "rev-vdW-DF2": 0.3}, {"member": "C_i", "note": "The defect overlaps its images, so this value depends on the cell's size. In r²SCAN+rVV10 it moves by +0.39 eV from Γ to the zone's boundary. In r²SCAN+rVV10 and rev-vdW-DF2 a carrier spreads over the cell, unlike in HSE06.", "HSE06": 3.2, "r²SCAN+rVV10": 3.08, "rev-vdW-DF2": 2.35}, {"member": "N_i", "note": "At the charge 0 the same atoms were 0.1 eV lower as another defect, in HSE06, which isn't counted.", "HSE06": 2.63, "r²SCAN+rVV10": 2.28, "rev-vdW-DF2": 2.07}, {"member": "O_i", "note": "At the charge 0 the same atoms were 0.1 eV lower as another defect, in HSE06, which isn't counted.", "HSE06": -0.59, "r²SCAN+rVV10": -0.86, "rev-vdW-DF2": -1.03}, {"member": "Ti_i", "note": "The defect overlaps its images, so this value depends on the cell's size. In r²SCAN+rVV10 it moves by +0.17 eV from Γ to the zone's boundary. At the charge 0 the same atoms were 1.1 eV lower as another defect, in HSE06, which isn't counted.", "HSE06": -1.19, "r²SCAN+rVV10": -1.03, "rev-vdW-DF2": -1.5}, {"member": "Cr_i", "note": "Its reservoir is a metal that HSE06 suits poorly. At the charge 0 the same atoms were 1.6 eV lower as another defect, in HSE06, which isn't counted.", "HSE06": 0.59, "r²SCAN+rVV10": 0.7, "rev-vdW-DF2": 0.57}, {"member": "Fe_i", "note": "Its reservoir is a metal that HSE06 suits poorly. At the charge 0, r²SCAN+rVV10 has another shape or spin than HSE06, and rev-vdW-DF2 starts from that. At the charge 0 the same atoms were 1.0 eV lower as another defect, in HSE06, which isn't counted.", "HSE06": 0.78, "r²SCAN+rVV10": 1.01, "rev-vdW-DF2": 0.54}, {"member": "Co_i", "note": "Its reservoir is a metal that HSE06 suits poorly. At the charge 0 the same atoms were 0.3 eV lower as another defect, in HSE06, which isn't counted.", "HSE06": 0.65, "r²SCAN+rVV10": 1.05, "rev-vdW-DF2": 0.71}, {"member": "Ni_i", "note": "Its reservoir is a metal that HSE06 suits poorly. At the charge 0 the same atoms were 0.3 eV lower as another defect, in HSE06, which isn't counted.", "HSE06": 0.5, "r²SCAN+rVV10": 0.62, "rev-vdW-DF2": 0.39}, {"member": "Sn_i", "note": "The defect overlaps its images, so this value depends on the cell's size. In r²SCAN+rVV10 it moves by +0.31 eV from Γ to the zone's boundary. In r²SCAN+rVV10 and rev-vdW-DF2 a carrier spreads over the cell, unlike in HSE06. At the charge 0, r²SCAN+rVV10 has another shape or spin than HSE06, and rev-vdW-DF2 starts from that. At the charge 0 the same atoms were 0.6 eV lower as another defect, in HSE06, which isn't counted.", "HSE06": 1.1, "r²SCAN+rVV10": 0.99, "rev-vdW-DF2": 0.33}, {"member": "Ta_i", "note": "The defect overlaps its images, so this value depends on the cell's size. In r²SCAN+rVV10 it moves by +0.20 eV from Γ to the zone's boundary. In rev-vdW-DF2 a carrier spreads over the cell, unlike in HSE06. At the charge 0 the same atoms were 1.3 eV lower as another defect, in HSE06, which isn't counted.", "HSE06": 0.2, "r²SCAN+rVV10": 0.37, "rev-vdW-DF2": -0.31}, {"member": "Re_i", "note": "Its reservoir is a metal that HSE06 suits poorly. At the charge 0 the same atoms were 1.5 eV lower as another defect, in HSE06, which isn't counted.", "HSE06": 1.75, "r²SCAN+rVV10": 2.1, "rev-vdW-DF2": 1.51}], "agreement": {"margin": 0.1, "all methods": {"on_each_member's_sign": {"agree": 11, "disagree": 1}, "on_each_pair's_order": {"agree": 53, "disagree": 5, "too_close_to_tell": 8}}, "r²SCAN+rVV10 against HSE06": {"on_each_member's_sign": {"agree": 12, "disagree": 0}, "on_each_pair's_order": {"agree": 57, "disagree": 0, "too_close_to_tell": 9}, "mean_difference": 0.0542, "mean_absolute_difference_as_percent_of_the_mean_size": 17.5, "mean_absolute_difference_in_changes_between_members_as_percent_of_their_mean_size": 19.9}, "rev-vdW-DF2 against HSE06": {"on_each_member's_sign": {"agree": 11, "disagree": 1}, "on_each_pair's_order": {"agree": 53, "disagree": 5, "too_close_to_tell": 8}, "mean_difference": -0.369, "mean_absolute_difference_as_percent_of_the_mean_size": 32.7, "mean_absolute_difference_in_changes_between_members_as_percent_of_their_mean_size": 24.0}}}, {"quantity": "the (+1/0) level, in eV above the middle of each method's own gap", "methods_and_checks": ["Plane-wave DFT, of single defects or pairs in free-standing monolayers, in cells of 72 to 252 sites at Γ, with no spin–orbit coupling. Each charge's lowest shape and spin was searched for, and charged cells are corrected to a lone defect. HSE06, r²SCAN+rVV10 and rev-vdW-DF2 are relaxed on their own lattices. The screened hybrid, whose exact exchange follows the sheet's screening, is a single point on HSE06's structure. X_Y is X on a site of Y, v a vacancy, ad an adatom and i an interstitial. The levels missed their lab check, by about 15% of the gap against 12 that were measured on substrates, and ordered those no better than chance. HSE06's type of doping was right in 24 of 26 cases. No formation energy was checked against a measurement."], "members": [{"member": "B_i", "note": "HSE06's gap is 1.52 eV. A carrier spreads over the cell, so this is a shallow, band-like level whose depth is mostly set by the cell's size, above all in the screened hybrid. In r²SCAN+rVV10 it moves by +0.18 eV from Γ to the zone's boundary.", "HSE06": 0.37, "screened hybrid": 0.4, "r²SCAN+rVV10": 0.2, "rev-vdW-DF2": 0.02}, {"member": "C_i", "note": "HSE06's gap is 1.52 eV. The defect overlaps its images, so this value depends on the cell's size. In r²SCAN+rVV10 it moves by +0.25 eV from Γ to the zone's boundary. In r²SCAN+rVV10, rev-vdW-DF2 and r²SCAN+rVV10 with spin–orbit coupling a carrier spreads over the cell, unlike in HSE06.", "HSE06": 0.28, "screened hybrid": 0.31, "r²SCAN+rVV10": 0.12, "rev-vdW-DF2": -0.06}, {"member": "N_i", "note": "HSE06's gap is 1.52 eV. At the charge +1 the same atoms were 0.5 eV lower as another defect, in r²SCAN+rVV10's rough search, which isn't counted. At the charge 0 the same atoms were 0.1 eV lower as another defect, in HSE06, which isn't counted.", "HSE06": -0.25, "screened hybrid": -0.43, "r²SCAN+rVV10": -0.54, "rev-vdW-DF2": -0.38}, {"member": "O_i", "note": "HSE06's gap is 1.52 eV. In HSE06 and the screened hybrid the perfect sheet's own level for trapped holes is deeper than this one or within 0.2 eV of it, so in this step the defect holds them little better, if at all. At the charge 0 the same atoms were 0.1 eV lower as another defect, in HSE06, which isn't counted. In HSE06 the charge +1 is never the lowest (negative U).", "HSE06": -0.74, "screened hybrid": -0.77, "r²SCAN+rVV10": -0.73}, {"member": "Ti_i", "note": "HSE06's gap is 1.52 eV. At the charge 0 the same atoms were 1.1 eV lower as another defect, in HSE06, which isn't counted.", "HSE06": -0.05, "screened hybrid": -0.04, "r²SCAN+rVV10": -0.11, "rev-vdW-DF2": -0.19}, {"member": "Cr_i", "note": "HSE06's gap is 1.52 eV. At the charge 0 the same atoms were 1.6 eV lower as another defect, in HSE06, which isn't counted.", "HSE06": 0.22, "screened hybrid": 0.17, "r²SCAN+rVV10": -0.01, "rev-vdW-DF2": -0.1}, {"member": "Fe_i", "note": "HSE06's gap is 1.52 eV. At the charge +1, r²SCAN+rVV10 has another shape or spin than HSE06, and rev-vdW-DF2 starts from that. At the charge 0, r²SCAN+rVV10 has another shape or spin than HSE06, and rev-vdW-DF2 starts from that. At the charge 0 the same atoms were 1.0 eV lower as another defect, in HSE06, which isn't counted.", "HSE06": 0.26, "screened hybrid": 0.17, "r²SCAN+rVV10": 0.01, "rev-vdW-DF2": -0.21}, {"member": "Co_i", "note": "HSE06's gap is 1.52 eV. At the charge +1, r²SCAN+rVV10 has another shape or spin than HSE06, and rev-vdW-DF2 starts from that. At the charge 0 the same atoms were 0.3 eV lower as another defect, in HSE06, which isn't counted.", "HSE06": 0.26, "screened hybrid": 0.17, "r²SCAN+rVV10": 0.02, "rev-vdW-DF2": -0.08}, {"member": "Ni_i", "note": "HSE06's gap is 1.52 eV. At the charge +1, r²SCAN+rVV10 has another shape or spin than HSE06, and rev-vdW-DF2 starts from that. At the charge 0 the same atoms were 0.3 eV lower as another defect, in HSE06, which isn't counted.", "HSE06": 0.06, "screened hybrid": -0.16, "r²SCAN+rVV10": -0.36, "rev-vdW-DF2": -0.34}, {"member": "Sn_i", "note": "HSE06's gap is 1.52 eV. A carrier spreads over the cell at one of the two charges, so this value depends on the cell's size. In r²SCAN+rVV10 it moves by +0.20 eV from Γ to the zone's boundary. At the charge 0, r²SCAN+rVV10 has another shape or spin than HSE06, and rev-vdW-DF2 starts from that. At the charge +1 the same atoms were 0.5 eV lower as another defect, in r²SCAN+rVV10's rough search, which isn't counted. At the charge 0 the same atoms were 0.6 eV lower as another defect, in HSE06, which isn't counted.", "HSE06": 0.29, "screened hybrid": 0.3, "r²SCAN+rVV10": 0.15, "rev-vdW-DF2": -0.03}, {"member": "Ta_i", "note": "HSE06's gap is 1.52 eV. In rev-vdW-DF2 a carrier spreads over the cell, unlike in HSE06. At the charge 0 the same atoms were 1.3 eV lower as another defect, in HSE06, which isn't counted.", "HSE06": 0.39, "screened hybrid": 0.36, "r²SCAN+rVV10": 0.2, "rev-vdW-DF2": 0.02}, {"member": "Re_i", "note": "HSE06's gap is 1.52 eV. At the charge 0 the same atoms were 1.5 eV lower as another defect, in HSE06, which isn't counted.", "HSE06": 0.08, "screened hybrid": 0.08, "r²SCAN+rVV10": 0.03, "rev-vdW-DF2": -0.02}], "agreement": {"margin": 0.1, "all methods": {"on_each_member's_sign": {"agree": 2, "disagree": 1, "too_close_to_tell": 9}, "on_each_pair's_order": {"agree": 37, "disagree": 2, "too_close_to_tell": 27}}, "screened hybrid against HSE06": {"on_each_member's_sign": {"agree": 9, "disagree": 0, "too_close_to_tell": 3}, "on_each_pair's_order": {"agree": 46, "disagree": 1, "too_close_to_tell": 19}, "mean_difference": -0.0508, "mean_absolute_difference_as_percent_of_the_mean_size": 23.7, "mean_absolute_difference_in_changes_between_members_as_percent_of_their_mean_size": 27.1}, "r²SCAN+rVV10 against HSE06": {"on_each_member's_sign": {"agree": 6, "disagree": 0, "too_close_to_tell": 6}, "on_each_pair's_order": {"agree": 44, "disagree": 1, "too_close_to_tell": 21}, "mean_difference": -0.182, "mean_absolute_difference_as_percent_of_the_mean_size": 68.0, "mean_absolute_difference_in_changes_between_members_as_percent_of_their_mean_size": 40.6}, "rev-vdW-DF2 against HSE06": {"on_each_member's_sign": {"agree": 1, "disagree": 1, "too_close_to_tell": 9}, "on_each_pair's_order": {"agree": 26, "disagree": 2, "too_close_to_tell": 27}, "mean_difference": -0.298, "mean_absolute_difference_as_percent_of_the_mean_size": 130.7, "mean_absolute_difference_in_changes_between_members_as_percent_of_their_mean_size": 61.6}}}, {"quantity": "the (0/-1) level, in eV above the middle of each method's own gap", "methods_and_checks": ["Plane-wave DFT, of single defects or pairs in free-standing monolayers, in cells of 72 to 252 sites at Γ, with no spin–orbit coupling. Each charge's lowest shape and spin was searched for, and charged cells are corrected to a lone defect. HSE06, r²SCAN+rVV10 and rev-vdW-DF2 are relaxed on their own lattices. The screened hybrid, whose exact exchange follows the sheet's screening, is a single point on HSE06's structure. X_Y is X on a site of Y, v a vacancy, ad an adatom and i an interstitial. The levels missed their lab check, by about 15% of the gap against 12 that were measured on substrates, and ordered those no better than chance. HSE06's type of doping was right in 24 of 26 cases. No formation energy was checked against a measurement."], "members": [{"member": "B_i", "note": "No such level was found in or near the gap."}, {"member": "C_i", "note": "HSE06's gap is 1.52 eV. The defect overlaps its images, so this value depends on the cell's size. In r²SCAN+rVV10 it moves by -0.28 eV from Γ to the zone's boundary. In r²SCAN+rVV10 and r²SCAN+rVV10 with spin–orbit coupling a carrier spreads over the cell, unlike in HSE06. At the charge -1 the carrier is lower when spread over the cell in HSE06 and r²SCAN+rVV10, where a higher state that holds it is counted. At the charge -1 the same atoms were 0.5 eV lower as another defect, in r²SCAN+rVV10's rough search, which isn't counted.", "HSE06": 1.4, "screened hybrid": 1.1, "r²SCAN+rVV10": 1.27}, {"member": "N_i", "note": "HSE06's gap is 1.52 eV. At the charge 0 the same atoms were 0.1 eV lower as another defect, in HSE06, which isn't counted.", "HSE06": 0.28, "screened hybrid": 0.28, "r²SCAN+rVV10": 0.23, "rev-vdW-DF2": 0.19}, {"member": "O_i", "note": "No such level was found in or near the gap."}, {"member": "Ti_i", "note": "No such level was found in or near the gap."}, {"member": "Cr_i", "note": "HSE06's gap is 1.52 eV. At the charge 0 the same atoms were 1.6 eV lower as another defect, in HSE06, which isn't counted.", "HSE06": 0.76, "screened hybrid": 0.78, "r²SCAN+rVV10": 0.65, "rev-vdW-DF2": 0.45}, {"member": "Fe_i", "note": "No such level was found in or near the gap."}, {"member": "Co_i", "note": "HSE06's gap is 1.52 eV. At the charge -1 the carrier is lower when spread over the cell in HSE06, where a higher state that holds it is counted. At the charge 0 the same atoms were 0.3 eV lower as another defect, in HSE06, which isn't counted.", "HSE06": 1.01, "screened hybrid": 1.01, "r²SCAN+rVV10": 0.7, "rev-vdW-DF2": 0.4}, {"member": "Ni_i", "note": "No such level was found in or near the gap."}, {"member": "Sn_i", "note": "No such level was found in or near the gap."}, {"member": "Ta_i", "note": "HSE06's gap is 1.52 eV. In rev-vdW-DF2 a carrier spreads over the cell, unlike in HSE06. At the charge 0 the same atoms were 1.3 eV lower as another defect, in HSE06, which isn't counted.", "HSE06": 0.64, "screened hybrid": 0.66, "r²SCAN+rVV10": 0.56, "rev-vdW-DF2": 0.45}, {"member": "Re_i", "note": "HSE06's gap is 1.52 eV. At the charge 0 the same atoms were 1.5 eV lower as another defect, in HSE06, which isn't counted.", "HSE06": 0.72, "screened hybrid": 0.69, "r²SCAN+rVV10": 0.61, "rev-vdW-DF2": 0.59}], "agreement": {"margin": 0.1, "all methods": {"on_each_member's_sign": {"agree": 6, "disagree": 0}, "on_each_pair's_order": {"agree": 8, "disagree": 1, "too_close_to_tell": 6}}, "screened hybrid against HSE06": {"on_each_member's_sign": {"agree": 6, "disagree": 0}, "on_each_pair's_order": {"agree": 12, "disagree": 0, "too_close_to_tell": 3}, "mean_difference": -0.0483, "mean_absolute_difference_as_percent_of_the_mean_size": 7.7, "mean_absolute_difference_in_changes_between_members_as_percent_of_their_mean_size": 25.9}, "r²SCAN+rVV10 against HSE06": {"on_each_member's_sign": {"agree": 6, "disagree": 0}, "on_each_pair's_order": {"agree": 10, "disagree": 0, "too_close_to_tell": 5}, "mean_difference": -0.132, "mean_absolute_difference_as_percent_of_the_mean_size": 16.4, "mean_absolute_difference_in_changes_between_members_as_percent_of_their_mean_size": 21.5}, "rev-vdW-DF2 against HSE06": {"on_each_member's_sign": {"agree": 5, "disagree": 0}, "on_each_pair's_order": {"agree": 4, "disagree": 1, "too_close_to_tell": 5}, "mean_difference": -0.266, "mean_absolute_difference_as_percent_of_the_mean_size": 39.0, "mean_absolute_difference_in_changes_between_members_as_percent_of_their_mean_size": 77.2}}}]}